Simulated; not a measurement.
{"formula": "Ca13In6F43", "space_group": "R3", "property": "relaxed structure and formation energy", "method": {"name": "r²SCAN", "program": "dft", "known_error": "On oxides and halides in our tests, it missed measured formation enthalpies by 0.07 eV per atom and volumes by 1% on average. Its competing phases and elements may have used any of our builds. Put on one zero, their energies agreed within 0.13 meV per atom in nine of ten, but about one magnetic run in fifty ended in another state."}, "notes": ["A learned potential took the relaxation's first steps, and DFT finished it. No distortion of lower symmetry was looked for, except any that an order of spins or orbitals brings, so the crystal may be unstable against one.", "The hull is built from a list of measured and predicted phases of these elements, in the same method. Most of those were relaxed by a learned potential and then loosely by DFT, which in a few left the potential's cell as it was.", "The states at the Fermi level are averaged over about 0.1 eV.", "A label such as Ca1 counts that element's sites, in the structure's order.", "The formation energy is relative to fcc Ca, tetragonal In and F₂ molecules.", "Our list of phases has no other structure of this formula, so none was compared."], "caution": "Some of these results are doubtful; see the notes after them.", "values": {"formation_energy_eV_per_atom": -3.677, "energy_above_hull_meV_per_atom": 18, "cohesive_energy_eV_per_atom": 4.96, "band_gap_eV": 0.0, "states_at_fermi_level_per_eV_per_atom": 0.11, "unenhanced_sommerfeld_coefficient_mJ_per_K2_per_mol_of_atoms": 0.25, "density_g_per_cm3": 4.41, "volume_Å3_per_atom": 12.3, "magnetic_order": "none", "dimensions_of_bonding": 3, "is_polar": true, "nearest_neighbours_Å": {"In–F": 2.14, "Ca–F": 2.29}, "neighbours": {"Ca1": "9 F (3 at 2.36, 3 at 2.44 and 3 at 2.60 Å)", "Ca2": "10 F at 2.36 to 2.74 Å", "Ca3 and Ca5": "8 F at 2.29 to 2.41 Å [CaF₈ cube]", "Ca4": "10 F at 2.33 to 2.92 Å", "In1": "8 F at 2.14 to 2.27 Å [InF₈ square antiprism]", "In2": "9 F at 2.16 to 2.49 Å", "F1": "3 In at 2.49 Å", "F2 and F15": "2 In at 2.16 to 2.20 Å (125 to 136° apart) and 2 Ca at 2.60 to 2.79 Å", "F3, F4, F7, F10, F13 and F14": "1 In at 2.23 to 2.31 Å and 3 Ca at 2.31 to 2.45 Å", "F5 and F9": "4 Ca at 2.34 to 2.42 Å", "F6": "3 Ca (1 at 2.32, 1 at 2.33 and 1 at 2.43 Å) and 1 In at 2.32 Å", "F8": "2 In at 2.16 and 2.18 Å (136° apart) and 2 Ca at 2.59 and 2.92 Å", "F11": "2 In at 2.14 and 2.15 Å (147° apart) and 1 Ca at 2.67 Å", "F12": "3 Ca (1 at 2.29, 1 at 2.30 and 1 at 2.36 Å) and 1 In at 2.34 Å"}, "shortest_distances_of_other_pairs_Å": {"Ca–In": 3.62, "Ca–Ca": 3.81, "In–In": 3.87}, "lowest_mixture_of_other_formulas": [{"formula": "CaF2", "space_group": "Fm-3m", "share_of_atoms": 0.629, "formation_energy_eV_per_atom": -4.245, "structure_is_from": "the Materials Project"}, {"formula": "InF3", "space_group": "R-3c", "share_of_atoms": 0.323, "formation_energy_eV_per_atom": -2.804, "structure_is_from": "the Materials Project"}, {"formula": "InF2", "space_group": "C2/c", "share_of_atoms": 0.048, "formation_energy_eV_per_atom": -2.498, "structure_is_from": "Alexandria"}], "energy_above_that_mixture_meV_per_atom": 18}, "structure": {"cell": {"a": 16.667, "c": 9.512}, "sites": [["Ca", "3a", 0, 0, 0], ["Ca", "9b", 0.0311, 0.7635, 0.3129], ["Ca", "9b", 0.0688, 0.5061, 0.6392], ["Ca", "9b", 0.0952, 0.3956, 0.2967], ["Ca", "9b", 0.1743, 0.7694, 0.6383], ["In", "9b", 0.0168, 0.8668, 0.6463], ["In", "9b", 0.1413, 0.0158, 0.2994], ["F", "3a", 0, 0, 0.4156], ["F", "9b", 0.0128, 0.9072, 0.2099], ["F", "9b", 0.0176, 0.8793, 0.8843], ["F", "9b", 0.0304, 0.7468, 0.5688], ["F", "9b", 0.038, 0.7569, 0.0591], ["F", "9b", 0.0664, 0.5012, 0.8831], ["F", "9b", 0.0689, 0.5142, 0.3901], ["F", "9b", 0.0864, 0.1935, 0.4628], ["F", "9b", 0.0878, 0.384, 0.5476], ["F", "9b", 0.0849, 0.3877, 0.0434], ["F", "9b", 0.1051, 0.0123, 0.6879], ["F", "9b", 0.1466, 0.018, 0.0531], ["F", "9b", 0.1678, 0.7674, 0.3936], ["F", "9b", 0.1806, 0.7781, 0.8842], ["F", "9b", 0.1932, 0.116, 0.4677]], "relaxed_in": "r²SCAN", "before_relaxation": {"source": "a guess, made by putting other elements into another crystal's structure, and relaxing or resizing it with learned potentials", "space_group": "R3", "cell": {"a": 16.662, "c": 9.506}, "sites": [["Ca", "3a", 0, 0, 0], ["Ca", "9b", 0.0309, 0.7629, 0.3163], ["Ca", "9b", 0.0684, 0.5067, 0.6453], ["Ca", "9b", 0.0935, 0.3938, 0.3037], ["Ca", "9b", 0.1749, 0.7702, 0.6429], ["In", "9b", 0.0172, 0.8674, 0.6497], ["In", "9b", 0.1404, 0.0161, 0.3026], ["F", "3a", 0, 0, 0.4109], ["F", "9b", 0.0131, 0.9069, 0.2121], ["F", "9b", 0.0169, 0.8796, 0.8852], ["F", "9b", 0.0317, 0.75, 0.5741], ["F", "9b", 0.0372, 0.7558, 0.0636], ["F", "9b", 0.0681, 0.5015, 0.8895], ["F", "9b", 0.0715, 0.516, 0.3946], ["F", "9b", 0.084, 0.1905, 0.4667], ["F", "9b", 0.0866, 0.3836, 0.5542], ["F", "9b", 0.0883, 0.3904, 0.0486], ["F", "9b", 0.1029, 0.0125, 0.6876], ["F", "9b", 0.1471, 0.0176, 0.0607], ["F", "9b", 0.1688, 0.7662, 0.3961], ["F", "9b", 0.1828, 0.779, 0.8887], ["F", "9b", 0.1903, 0.1166, 0.4685]]}}, "notes_on_the_results": {"notes": ["Through its 8 to 10 F, each Ca shares faces with 0 to 3 In, edges with 6 to 9 Ca and 0 to 3 In, and corners with 0 to 3 Ca and 0 to 3 In. Through its 8 F, In1 shares faces with 3 Ca, edges with 4 Ca, and corners with 1 Ca and 4 In. Through its 9 F, In2 shares faces with 4 Ca, edges with 4 Ca and 2 In, and corners with 2 In.", "The relaxed crystal is itself among the listed phases, one built by analogy with a form of Ca₁₃Y₆F₄₃.", "No moments survive from a start with parallel spins.", "Its Fermi level lies about 0.4 eV above a gap of about 5.0 eV, with 1 electron between them for every 62 atoms, and about 0.2 eV below a gap of about 0.7 eV, with 1 hole between them for every 62 atoms. A functional without exact exchange, or a high symmetry, can spread out a carrier that the real crystal traps.", "In our runs, under 1% of the halogen-rich crystals that began from a measured structure were metals without moments. So the real crystal may distort, split its valences or take moments, and have a gap, though HSE06 seldom opened one in such a metal's own structure."]}, "run_times": {"relaxation_and_ground_state": ["The learned potential PET-MAD, first guess at the structure, which DFT may not use (62 atoms): 18 s on 4 vCPUs (AMD EPYC).", "r²SCAN single point, 4 runs (62 atoms): from 8 s (3×3×3 k-mesh, light settings) to 5.7 min (135 k-points, spin-polarised) on 16 vCPUs, summing to 6.7 min.", "r²SCAN relaxation, 2 runs (62 atoms): 42 s (135 k-points, 2 steps) and 68 s (4×4×4 k-mesh, 6 steps) on 16 vCPUs.", "r²SCAN single point with band energies (62 atoms, 4×4×4 k-mesh, bands at 84 k-points): 4.0 min on 16 vCPUs (Intel Xeon).", "Together these used 3.4 vCPU-hours."]}}